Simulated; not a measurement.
{"formula": "Y3Au4Al4", "space_group": "Immm", "property": "plasma frequency and Fermi velocity", "method": {"name": "r²SCAN", "program": "The DFT code and BoltzTraP2 26.3.1", "known_error": "In our tests on 28 metals, its plasma frequencies missed the measured ones by 13% in the median and were mostly too high, most of all in the magnets Fe and FeSn, at 1.7 and 2.6 times the measured."}, "notes": ["BoltzTraP2 interpolated the bands from 1149 irreducible k-points. The sums over the Fermi surface are at 300 K, without spin–orbit coupling. The plasma frequency is Drude's, unscreened. All electrons are taken to have one mean free path λ, which isn't calculated. Correlations that make electrons heavier are left out."], "values": {"plasma_frequency_eV": 4.47, "rms_fermi_velocity_1e5_m_per_s": 5.76, "resistivity_times_mean_free_path_1e-16_ohm_m2": 14.9, "lowest_plasma_frequency_eV": 3.35, "highest_plasma_frequency_eV": 5.61, "resistivity_times_mean_free_path_along_best_axis_1e-16_ohm_m2": 9.76, "resistivity_times_mean_free_path_along_worst_axis_1e-16_ohm_m2": 26.5}, "structure": {"cell": {"a": 3.748, "b": 4.513, "c": 26.704}, "sites": [["Y", "2a", 0, 0, 0], ["Y", "4j", 0.5, 0, 0.3558], ["Au", "4i", 0, 0, 0.262], ["Au", "4j", 0.5, 0, 0.0954], ["Al", "4i", 0, 0, 0.4511], ["Al", "4j", 0.5, 0, 0.1912]], "relaxed_in": "r²SCAN", "starting_structure": "a calculated one from the Alexandria database"}, "ground_state": {"method": "r²SCAN", "program": "dft", "energy_above_hull_meV_per_atom": 87, "magnetic_order": "none"}, "notes_on_the_results": {"notes": ["The plasma frequency is 5.61 eV along a, 4.15 along b and 3.35 along c, with a root mean square of 4.47. On their own k-mesh, these sums have 0.47 states per eV and atom at the Fermi level.", "The resistivity times λ is 9.76 × 10⁻¹⁶ Ω m² along a, 16.5 along b and 26.5 along c, with a harmonic mean of 14.9.", "The remaining notes are on the crystal's structure and ground state.", "Another structure of this formula, one built by analogy with a form of Ho₃Au₄Al₄, in space group Immm too but with its atoms arranged differently, lies 85 meV per atom below the crystal."]}, "run_times": {"this_property": ["r²SCAN single point with band energies, 7 runs (11 atoms, 256 k-points): from 7 s (bands at 89 k-points) to 97 s (bands at 1,149 k-points) on 16 vCPUs, summing to 3.5 min.", "BoltzTraP2, band interpolation and Boltzmann transport, 4 runs (11 atoms, 9 bands): from 6 s (89 irreducible k-points) to 12 s (1,149 irreducible k-points) on 4 vCPUs (AMD EPYC), summing to 33 s.", "Together these used 58 vCPU-minutes."]}}